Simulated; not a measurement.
{"formula": "C16H21NOTi", "space_group": "P-1", "property": "electric field gradients and quadrupole couplings", "method": {"name": "r²SCAN+rVV10", "program": "dft", "known_error": "In our tests on 74 crystals, 83 quadrupole couplings of various elements lay typically 10% from the measured ones, and within 25% four times in five, though small ones can be far off."}, "notes": ["The gradients are for atoms at rest. Vzz is the tensor's principal value of largest size. A coupling is the size of eQVzz/h, for the isotope's tabulated quadrupole moment Q (Stone, IAEA, INDC(NDS)-0833, 2021). A site's number counts its element's sites in the structure's order.", "Our tests had no ²H, and no ¹⁴N in a molecule. Where water or a CH₃, NH₃ or NH₄ group turns, a measured coupling is an average, and can be far smaller.", "The remaining notes are on the crystal's structure and ground state.", "In a crystal of molecules, the gap in r²SCAN+rVV10 was typically 35 to 45% narrower than by G₀W₀ in our tests."], "caution": "Some of these results are doubtful; see the notes after them.", "structure": {"cell": {"a": 8.8, "b": 8.897, "c": 10.054, "alpha": 112.43, "beta": 91.08, "gamma": 104.85}, "sites": [["N", "2i", 0.0136, 0.0223, 0.2794], ["H", "2i", 0.0217, 0.7061, 0.4807], ["H", "2i", 0.0166, 0.5214, 0.8197], ["H", "2i", 0.0972, 0.1641, 0.0281], ["H", "2i", 0.1544, 0.6516, 0.5772], ["H", "2i", 0.1353, 0.8763, 0.8071], ["H", "2i", 0.2112, 0.8477, 0.5584], ["H", "2i", 0.2399, 0.6055, 0.1227], ["H", "2i", 0.2222, 0.6282, 0.3062], ["H", "2i", 0.2348, 0.3903, 0.4939], ["H", "2i", 0.1948, 0.8181, -0.0052], ["H", "2i", 0.3098, 0.6093, 0.847], ["H", "2i", 0.3141, 0.0972, 0.7546], ["H", "2i", 0.3798, 0.0218, 0.4647], ["H", "2i", 0.3485, -0.0203, -0.0262], ["H", "2i", 0.3769, 0.775, 0.2703], ["H", "2i", 0.4134, 0.2883, 0.0783], ["H", "2i", 0.39, 0.8695, 0.0778], ["H", "2i", 0.4553, 0.2423, 0.509], ["H", "2i", 0.4575, 0.398, 0.8156], ["H", "2i", 0.4994, 0.4281, 0.366], ["H", "2i", 0.5175, 0.0963, 0.3608], ["Ti", "2i", 0.2416, 0.0769, 0.2509], ["C", "2i", 0.0024, 0.2602, 0.7698], ["C", "2i", 0.046, 0.8369, 0.7136], ["C", "2i", 0.0809, 0.4285, 0.8045], ["C", "2i", 0.0828, 0.1366, 0.7504], ["C", "2i", 0.1077, 0.2745, 0.2688], ["C", "2i", 0.1124, 0.7558, 0.5742], ["C", "2i", 0.1674, 0.2367, 0.1335], ["C", "2i", 0.2395, 0.3572, 0.3791], ["C", "2i", 0.2551, 0.6955, 0.2357], ["C", "2i", 0.247, 0.4774, 0.8196], ["C", "2i", 0.2487, 0.1889, 0.7678], ["C", "2i", 0.3018, 0.9237, 0.0492], ["C", "2i", 0.3345, 0.299, 0.1602], ["C", "2i", 0.3291, 0.3584, 0.8021], ["C", "2i", 0.3793, 0.3725, 0.3115], ["C", "2i", 0.4154, 0.1176, 0.4197], ["O", "2i", 0.1599, 0.8088, 0.2508]], "relaxed_in": "r²SCAN+rVV10", "starting_structure": "a measured one from the Crystallography Open Database"}, "values": {"sites": {"N": {"Vzz_1e21_V_per_m2": 6.16, "asymmetry": 0.37, "Vzz_axis": "at 28° to its shortest bond (to C)", "isotope": "14N", "quadrupole_coupling_size_MHz": 3.04, "highest_NQR_line_MHz": 2.56}, "H1": {"Vzz_1e21_V_per_m2": 2.79, "asymmetry": 0.04, "isotope": "2H", "quadrupole_coupling_size_MHz": 0.192, "highest_NQR_line_MHz": 0.146}, "H2": {"Vzz_1e21_V_per_m2": 2.87, "asymmetry": 0.09, "isotope": "2H", "quadrupole_coupling_size_MHz": 0.198, "highest_NQR_line_MHz": 0.153}, "H3": {"Vzz_1e21_V_per_m2": 2.93, "asymmetry": 0.06, "isotope": "2H", "quadrupole_coupling_size_MHz": 0.203, "highest_NQR_line_MHz": 0.155}, "H4": {"Vzz_1e21_V_per_m2": 2.81, "asymmetry": 0.03, "isotope": "2H", "quadrupole_coupling_size_MHz": 0.194, "highest_NQR_line_MHz": 0.147}, "H5": {"Vzz_1e21_V_per_m2": 2.6, "asymmetry": 0.02, "isotope": "2H", "quadrupole_coupling_size_MHz": 0.18, "highest_NQR_line_MHz": 0.136}, "H6": {"Vzz_1e21_V_per_m2": 2.82, "asymmetry": 0.04, "isotope": "2H", "quadrupole_coupling_size_MHz": 0.195, "highest_NQR_line_MHz": 0.148}, "H7": {"Vzz_1e21_V_per_m2": 2.65, "asymmetry": 0.09, "isotope": "2H", "quadrupole_coupling_size_MHz": 0.183, "highest_NQR_line_MHz": 0.141}, "H8": {"Vzz_1e21_V_per_m2": 2.69, "asymmetry": 0.09, "isotope": "2H", "quadrupole_coupling_size_MHz": 0.186, "highest_NQR_line_MHz": 0.143}, "H9": {"Vzz_1e21_V_per_m2": 2.92, "asymmetry": 0.07, "isotope": "2H", "quadrupole_coupling_size_MHz": 0.202, "highest_NQR_line_MHz": 0.155}, "H10": {"Vzz_1e21_V_per_m2": 2.86, "asymmetry": 0.06, "isotope": "2H", "quadrupole_coupling_size_MHz": 0.198, "highest_NQR_line_MHz": 0.152}, "H11": {"Vzz_1e21_V_per_m2": 2.89, "asymmetry": 0.08, "isotope": "2H", "quadrupole_coupling_size_MHz": 0.2, "highest_NQR_line_MHz": 0.154}, "H12": {"Vzz_1e21_V_per_m2": 2.93, "asymmetry": 0.09, "isotope": "2H", "quadrupole_coupling_size_MHz": 0.202, "highest_NQR_line_MHz": 0.156}, "H13": {"Vzz_1e21_V_per_m2": 2.92, "asymmetry": 0.07, "isotope": "2H", "quadrupole_coupling_size_MHz": 0.202, "highest_NQR_line_MHz": 0.154}, "H14": {"Vzz_1e21_V_per_m2": 2.96, "asymmetry": 0.06, "isotope": "2H", "quadrupole_coupling_size_MHz": 0.205, "highest_NQR_line_MHz": 0.157}, "H15": {"Vzz_1e21_V_per_m2": 2.78, "asymmetry": 0.1, "isotope": "2H", "quadrupole_coupling_size_MHz": 0.192, "highest_NQR_line_MHz": 0.149}, "H16": {"Vzz_1e21_V_per_m2": 2.98, "asymmetry": 0.05, "isotope": "2H", "quadrupole_coupling_size_MHz": 0.206, "highest_NQR_line_MHz": 0.157}, "H17": {"Vzz_1e21_V_per_m2": 2.86, "asymmetry": 0.06, "isotope": "2H", "quadrupole_coupling_size_MHz": 0.198, "highest_NQR_line_MHz": 0.152}, "H18": {"Vzz_1e21_V_per_m2": 2.95, "asymmetry": 0.05, "isotope": "2H", "quadrupole_coupling_size_MHz": 0.204, "highest_NQR_line_MHz": 0.156}, "H19": {"Vzz_1e21_V_per_m2": 2.92, "asymmetry": 0.07, "isotope": "2H", "quadrupole_coupling_size_MHz": 0.202, "highest_NQR_line_MHz": 0.155}, "H20": {"Vzz_1e21_V_per_m2": 2.98, "asymmetry": 0.06, "isotope": "2H", "quadrupole_coupling_size_MHz": 0.206, "highest_NQR_line_MHz": 0.158}, "H21": {"Vzz_1e21_V_per_m2": 2.83, "asymmetry": 0.05, "isotope": "2H", "quadrupole_coupling_size_MHz": 0.195, "highest_NQR_line_MHz": 0.149}, "Ti": {"Vzz_1e21_V_per_m2": 6.86, "asymmetry": 0.3, "isotope": "49Ti", "quadrupole_coupling_size_MHz": 41.0, "highest_NQR_line_MHz": 8.7}, "C1": {"Vzz_1e21_V_per_m2": -3.36, "asymmetry": 0.94}, "C2": {"Vzz_1e21_V_per_m2": 1.98, "asymmetry": 0.65}, "C3": {"Vzz_1e21_V_per_m2": 2.07, "asymmetry": 0.26}, "C4": {"Vzz_1e21_V_per_m2": -2.1, "asymmetry": 0.79}, "C5": {"Vzz_1e21_V_per_m2": 2.0, "asymmetry": 0.05}, "C6": {"Vzz_1e21_V_per_m2": 0.59, "asymmetry": 0.39}, "C7": {"Vzz_1e21_V_per_m2": 1.86, "asymmetry": 0.13}, "C8": {"Vzz_1e21_V_per_m2": 1.76, "asymmetry": 0.18}, "C9": {"Vzz_1e21_V_per_m2": 5.13, "asymmetry": 0.02}, "C10": {"Vzz_1e21_V_per_m2": 2.09, "asymmetry": 0.25}, "C11": {"Vzz_1e21_V_per_m2": 1.67, "asymmetry": 0.39}, "C12": {"Vzz_1e21_V_per_m2": -1.72, "asymmetry": 0.38}, "C13": {"Vzz_1e21_V_per_m2": 2.33, "asymmetry": 0.12}, "C14": {"Vzz_1e21_V_per_m2": 2.61, "asymmetry": 0.17}, "C15": {"Vzz_1e21_V_per_m2": 2.09, "asymmetry": 0.15}, "C16": {"Vzz_1e21_V_per_m2": -1.59, "asymmetry": 0.52}, "O": {"Vzz_1e21_V_per_m2": -16.4, "asymmetry": 0.95, "isotope": "17O", "quadrupole_coupling_size_MHz": 10.1, "highest_NQR_line_MHz": 2.7}}}, "ground_state": {"method": "r²SCAN+rVV10", "program": "dft", "energy_above_hull_meV_per_atom": 235, "magnetic_order": "none"}, "notes_on_the_results": {"notes": ["By Löwdin's projections, N's p orbital along the axis of Vzz holds 1.12 electrons, and the two across it 1.47 each on average. These counts move charge from anions to cations, so they compare only between sites with like neighbours, and to about 0.03 electron. In our tests such counts followed large changes of a gradient, but not always those of about 10%.", "Where the asymmetry is near 1, Vzz's sign and axis say little.", "The remaining notes are on the crystal's structure and ground state.", "Its volume ends 6% smaller than in the measured structure from which it began. The calculation leaves out thermal and zero-point expansion."]}, "run_times": {"this_property": ["r²SCAN+rVV10 single point with electric field gradients (80 atoms, 72 k-points): 89 s on 16 vCPUs (Intel Xeon).", "r²SCAN+rVV10 single point (80 atoms, 72 k-points): 96 s on 16 vCPUs (Intel Xeon).", "Together these used 49 vCPU-minutes."]}}